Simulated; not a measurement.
{"property": "charge levels of a point defect", "host": "silicon", "formula": "Si", "space_group": "Fd-3m", "defect": "Sb on a site of Si", "symbol": "Sb_Si", "method": "The defects' values and the gaps are calculated by DFT, and not measured. The main ones are the hybrid HSE06's, with r²SCAN's beside them where those were obtained. The program is the DFT code, a plane-wave PAW code, at 420 eV, with one mean-value k-point in each supercell. In every functional the cell is held at r²SCAN's lattice, and the host's sites and the distances between them are r²SCAN's. At each charge r²SCAN relaxed many starts in the small cell (sites, bonds made or broken, spins and random moves), and the best of those in the main cell. HSE06 then relaxed the best few at the charges that might be stable, with further starts where a carrier might settle on one atom. In the main cell the lowest states' energies add r²SCAN's change from that k-point to a 2×2×2 mesh. Charged cells have Kumagai and Oba's correction (Phys. Rev. B 89, 195205), by our own code, with the static permittivity. Band edges are the perfect crystal's in the same functional, a hybrid's from a coarse mesh plus r²SCAN's change to a fine one, and they aren't shifted to the measured gap. As a check of the size, r²SCAN's lowest structures were relaxed again in the large cell. There is no spin–orbit coupling, dispersion term or vibrational energy. Each run's spin is collinear and fixed. Open shells with no net spin were tried only on dangling bonds in a covalent crystal, or where some moments had turned over by themselves. Holes on separate anions were mostly tried only with parallel spins, so their net spin is undecided.", "known_error": "Against 60 measured levels of pairs, most of them in Si and none a deep one in an oxide, this method's HSE06 missed by 0.09 eV on average and by at most 0.42, so close levels or spins may be in the wrong order, and 14 of the 60 came out metastable or at or beyond a band's edge. Against 18 measured binding energies HSE06 missed by 0.21 eV on average and by at most 0.74, nearly always binding too strongly. Other functionals' values weren't checked against measurements. Levels in wide-gap oxides and nitrides are probably less sure, since they move with the share of exact exchange. The large cell moved about 95% of r²SCAN's levels and bindings by 0.09 eV or less, though it tends to move a layered host's further. Searching 61 defects again, with three times the random moves, found a lower state in HSE06 for 5 of them, by 0.2 to 0.5 eV, and at 7 of 183 stable charges.", "definitions": "Each charge has the lowest sites, shape and spin that were found for it, so a level may join states on unlike sites. Levels are thermodynamic. Stable charges, structures and unlabelled values are HSE06's. A level at or just beyond an edge is of a localised state, and may lie inside the real gap, above all where HSE06's is too narrow. Another functional's values are for the same charges, from its own valence band, and may lie outside its own gap. They're left out where no such state was obtained in it, or its lowest isn't counted. A state isn't counted if a carrier has over 30% of its weight spread on the far half of the atoms, so shallow, hydrogen-like levels are missing, and such a donor or acceptor shows as charged across the gap. Nor is one in which the host breaks down at an extreme charge, by joining its anions with more holes than the parts bring or by further atoms leaving their sites, though most that have a milder charge's shape do count, as do most pairs with v_O at +2. Such states weren't searched in full. A state's energy is its cell's less the perfect cell's, with its electrons exchanged at the valence band's top and no reservoir for its atoms. Its nearest atoms are in Å from its middle. An atom's moment is the spin in its share of the cell, which can be a neighbour's dangling bond's. A small v is a vacancy.", "notes_with_values_in_HSE06_unless_they_name_another_method": [], "band_gap_eV": {"HSE06": 1.14, "r2SCAN": 0.77}, "stable_charges_in_HSE06": [1], "charge_transition_levels": [], "states": [{"method": "HSE06, with r²SCAN's change to the finer mesh in its energy", "charge": 1, "stable_for_fermi_levels_eV": [0.0, 1.14], "net_spin_μB": 0, "structure": "One Sb lies on a 4-fold site of Si, with 4 Si at 2.56 Å.", "energy_eV": {"HSE06": -5852.375}, "of_which_Kumagai_Oba_correction_eV": 0.154, "nearest_atoms": ["Sb 0.00 0.00 0.00", "Si 1.48 1.48 1.47", "Si -1.47 1.48 -1.48", "Si 1.48 -1.47 -1.48", "Si -1.48 -1.48 1.48"]}], "search": {"charges_tried": [-1, 0, 1, 2, 3], "r2SCAN_relaxations_in_the_small_cell": 147, "r2SCAN_relaxations_in_the_main_cell": 5, "HSE06_relaxations": 1}, "host_crystal": {"lattice": "relaxed in r²SCAN", "primitive_cell_Å": ["0.0000 2.7221 -2.7221", "-2.7221 -2.7221 0.0000", "0.0000 2.7221 2.7221"], "atoms_Å": ["Si -2.0415 0.6805 -2.0416", "Si -0.6805 2.0416 2.0416"], "static_permittivity_in_r2SCAN_xx_yy_zz": [11.7, 11.7, 11.7], "supercells": {"small": {"atoms": 64, "nearest_image_Å": 10.9}, "main": {"atoms": 216, "nearest_image_Å": 16.3, "matrix": [[-3, -6, -3], [-3, 0, 3], [-3, 0, -3]], "k_point": [0.23, -0.23, -0.25]}, "large": {"atoms": 512, "nearest_image_Å": 21.8}}}, "run_times": ["search of many r²SCAN relaxations, four at a time, in the small cell, 5 runs (64 atoms): 248 to 821 s each on 16 vCPUs (AMD EPYC).", "r²SCAN relaxation, in the main cell, 6 runs: 70 to 205 s each on 8 vCPUs (AMD EPYC).", "HSE06 band edges, in the primitive cell (2 atoms): 7 s on 32 vCPUs (AMD EPYC).", "r²SCAN band edges, in the primitive cell, 2 runs (2 atoms): 6 to 14 s each on 32 vCPUs (AMD EPYC).", "HSE06 relaxation, in the main cell, 2 runs: 7 to 8 s each on one H100.", "r²SCAN single point, in the main cell on 2×2×2 k-points, 3 runs: 87 to 109 s each on 16 vCPUs (AMD EPYC).", "r²SCAN single point, in the main cell: 58 s on 8 vCPUs (AMD EPYC).", "r²SCAN relaxation, in the large cell: 113 s on 32 vCPUs (AMD EPYC).", "r²SCAN relaxation, in the large cell: 9 s on one H100."]}